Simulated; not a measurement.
{"formula": "Ni2PtS6", "space_group": "C2/m", "property": "lattice thermal conductivity", "of": {"temperature_K": 300}, "method": {"name": "the phonons' Boltzmann equation with three-phonon, four-phonon and isotope scattering, and wave-like tunnelling between branches, on forces from r²SCAN+rVV10", "program": "The DFT code, phono3py 4.13 and FourPhonon 1.3, with our own scripts for the force constants", "known_error": "In our test of r²SCAN+rVV10 near 300 K on 14 crystals of layers or chains, and none of molecules, it was typically a factor of 1.4 from the measured value, and mostly too high."}, "notes": ["Ni and Pt are ordered here on sites with like surroundings, over which a real sample may mix them at random. The conductivity is the ordered model's. Scattering by disorder is left out, so the disordered alloy's may be several times lower, above all where it mixes unlike masses.", "The conductivity is a mean over directions, for the perfect lattice as it is at 0 K, whether or not that survives to this temperature.", "The force constants were fitted to the forces in 158 randomly displaced supercells, without the long-range forces of Born charges, for which the crystal's gap in r²SCAN+rVV10 is too narrow.", "Across weak bonds the value is the least sure: in three layered crystals, other random supercells moved it by 11 to 24%, and the ratio of the best direction to the worst by up to 37%.", "The strongest bonds set the cubic forces' share, which says little of a loosely held atom.", "The carriers' medians are weighted by the heat that each mode carries, and that of the free path needn't be the product of the other two. These medians follow whichever modes still carry the heat, so more scattering can raise them.", "The carriers' speed along a direction is only its part that way, and the figures that name no direction are of the mean.", "Branches are counted from the lowest at each wavevector.", "The phonons' mesh has 1,190 wavevectors, and a listed mode's share of the heat is that of all its equivalent wavevectors together. The modes nearest Γ also stand for the longer waves that the mesh misses, so their shares, and those of the lowest frequencies, depend on the mesh.", "The grains' walls are taken to scatter every phonon. The values by axis within one grain include tunnelling.", "An element's sites are numbered in the order in which the structure lists them.", "Wavevectors q are in the reciprocal axes of the conventional cell.", "The values leave out spin–orbit coupling."], "caution": "The crystal's structure or ground state is in some doubt; see the notes after the results.", "structure": {"cell": {"a": 11.087, "b": 3.383, "c": 9.53, "beta": 114.74}, "sites": [["Ni", "4i", 0.3306, 0, 0.662], ["Pt", "2a", 0, 0, 0], ["S", "4i", 0.019, 0, 0.2577], ["S", "4i", 0.3168, 0, 0.421], ["S", "4i", 0.3366, 0, 0.903]], "relaxed_in": "r²SCAN+rVV10", "starting_structure": "a calculated one from the Alexandria database"}, "values": {"conductivity_W_per_m_K": 50, "conductivity_by_axis_W_per_m_K": {"a": 4.8, "b": 92, "c": 38}, "principal_conductivities_W_per_m_K": [3.3, 54, 92], "isotopically_pure_conductivity_W_per_m_K": 52, "conductivity_in_100_nm_grains_W_per_m_K": 20, "conductivity_by_axis_within_one_100_nm_grain_W_per_m_K": {"a": 1.8, "b": 38, "c": 14}, "frequency_below_which_heat_is_carried_in_100_nm_grains_cm-1": {"50%": 102, "90%": 182}, "percent_of_heat_by_the_lowest_three_branches_in_100_nm_grains": 48, "lattice_thermal_diffusivity_mm2_per_s": 25, "isochoric_heat_capacity_MJ_per_m3_K": 2.0, "heat_carriers": {"median_free_path_nm": 140, "median_speed_km_per_s": 3.0, "median_lifetime_ps": 43, "percent_of_heat_capacity_that_carries_half_the_heat": 3.2}, "heat_carriers_along_the_best_direction": {"median_speed_km_per_s": 2.7, "median_lifetime_ps": 39, "percent_of_heat_capacity_that_carries_half_the_heat": 3.1}, "heat_carriers_along_the_worst_direction": {"median_speed_km_per_s": 1.4, "median_lifetime_ps": 91, "percent_of_heat_capacity_that_carries_half_the_heat": 0.18}, "frequency_below_which_heat_is_carried_cm-1": {"50%": 75, "90%": 156}, "percent_of_heat_by_frequency_cm-1": {"0 to 20": 5, "20 to 40": 19, "40 to 60": 14, "60 to 80": 16, "80 to 100": 13, "100 to 120": 10, "120 to 140": 8, "140 to 160": 6, "160 to 180": 4, "180 to 200": 2, "over 200": 3}, "percent_of_heat_by_branch": {"1": 13, "2": 24, "3": 28, "4": 12, "5": 8, "6": 6, "7 to 27": 11}, "modes_that_carry_the_most_heat": [{"branch": 3, "at": "q = (1/5, 1/17, 0)", "equivalent_wavevectors": 4, "frequency_cm-1": 40, "speed_km_per_s": 5.5, "lifetime_ps": 170, "percent_of_heat": 1.6}, {"branch": 3, "at": "q = (1/5, 0, 0)", "equivalent_wavevectors": 2, "frequency_cm-1": 24, "speed_km_per_s": 5.6, "lifetime_ps": 260, "percent_of_heat": 1.5}, {"branch": 2, "at": "q = (1/5, 0, −1/7)", "equivalent_wavevectors": 2, "frequency_cm-1": 12, "speed_km_per_s": 4.1, "lifetime_ps": 460, "percent_of_heat": 1.5}, {"branch": 3, "at": "q = (0, 0, 1/7)", "equivalent_wavevectors": 2, "frequency_cm-1": 32, "speed_km_per_s": 5.9, "lifetime_ps": 260, "percent_of_heat": 1.4}, {"branch": 3, "at": "q = (1/5, 1/17, −1/7)", "equivalent_wavevectors": 4, "frequency_cm-1": 35, "speed_km_per_s": 5.3, "lifetime_ps": 150, "percent_of_heat": 1.3}, {"branch": 3, "at": "q = (0, 1/17, 0)", "equivalent_wavevectors": 2, "frequency_cm-1": 32, "speed_km_per_s": 5.5, "lifetime_ps": 240, "percent_of_heat": 1.3}, {"branch": 3, "at": "q = (0, 1/17, 1/7)", "equivalent_wavevectors": 4, "frequency_cm-1": 46, "speed_km_per_s": 5.6, "lifetime_ps": 130, "percent_of_heat": 1.2}, {"branch": 2, "at": "q = (0, 1/17, 1/7)", "equivalent_wavevectors": 4, "frequency_cm-1": 27, "speed_km_per_s": 3.4, "lifetime_ps": 200, "percent_of_heat": 0.7}], "heat_capacity_weighted_anharmonic_linewidth_percent_of_frequency": 0.27, "cubic_forces_at_classical_thermal_displacements_percent_of_harmonic": 15, "four_phonon_percent_of_heat_carrying_phonons_scattering": 5, "tunnelling_percent_of_conductivity": 0}, "ground_state": {"method": "r²SCAN+rVV10", "program": "dft", "energy_above_hull_meV_per_atom": 97, "magnetic_order": "none"}, "notes_on_the_results": {"notes": ["The direction of the lowest principal value lies 10° from a.", "The conductivity would be 7% higher without four-phonon scattering, and 13% lower in the relaxation-time approximation.", "Our own correction for the longest sound waves, which phono3py's mesh samples poorly, gives 7% of the conductivity.", "By the fitted force constants, the lowest optical mode at Γ is 91 cm⁻¹, moving the atoms mostly along a, with 38% of its kinetic energy on Pt, 38% on S (23% on S2) and 24% on Ni; and the lowest mode of the waves that double the cell, at q = (1, 0, 1/2), is 21 cm⁻¹, moving the atoms mostly along b, with 40% of its kinetic energy on Pt, 37% on S (13% on S3 and 12% on S1) and 23% on Ni. Under 40 cm⁻¹ the fit can be off by tens of cm⁻¹, and can hide a weak instability. A mode can be low because its atoms are heavy, so these shares needn't show which atom is held most loosely.", "A separate calculation of its harmonic spectrum, by frozen waves, found no imaginary mode at its own wavevectors.", "The remaining notes are on the crystal's structure and ground state.", "In r²SCAN+rVV10, a gap as narrow as this crystal's is often half the real one, or less."]}, "run_times": {"this_property": ["Drawing of randomly displaced supercells: 2 s on 4 vCPUs (AMD EPYC).", "r²SCAN+rVV10 single point, 162 runs: from 7 s (27 atoms, 45 k-points) to 1.9 min (45 atoms, 48 k-points) on 16 vCPUs, summing to 59 min.", "phono3py and FourPhonon, phonon Boltzmann transport with three-phonon scattering and randomly sampled four-phonon processes, after a fit of force constants to given forces (9 atoms, 1,190 three-phonon q-points): 5.7 min on 16 vCPUs (Intel Xeon).", "Together these used 17 vCPU-hours."]}}